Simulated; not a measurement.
{"film": "amorphous Y₂Si₂O₇", "gas": "N₂", "method": "Plane-wave PAW DFT in VASP 6.6.1, at Γ, in fixed periodic cells with one neutral molecule or atom of the gas. The learned potential PET-MAD-S 1.6, with D3, proposed the sites and paths, and chose the optimiser's steps. Any structure here was then relaxed on r²SCAN+rVV10's own forces, with a cutoff of 400 eV and VASP's standard PAW datasets for most non-metals. Those settings also gave the vibrations, and leave multiple bonds such as N₂'s about 1% too long. Energies are single points at those structures, with more accurate datasets and a cutoff of 600 eV, in r²SCAN+rVV10, rev-vdW-DF2, PBE0-D3(BJ) and r²SCAN. The last lacks long-range dispersion, and any of them may prefer another site or path than the first's. Spin is assumed to be absent. Energies have no zero-point or thermal term, unless they say so.", "cells": "The film is modelled by 5 periodic cells, with no surface, which were chosen from 8 for a low energy and a wide gap. They were quenched from the melt, with springs to keep hot anions from pairing: 5 by the learned potential NEP89, under 1 GPa, at a median of about 9 K/ps. The learned potential PET-MAD-S 1.6 then annealed each briefly and kept whichever of 210 or more local disturbances lowered it, and r²SCAN+rVV10 relaxed it to zero stress. This case tried 5 of them, with their atoms relaxed again in VASP.", "check_against_measurements": "This case has no verdict of its own. r²SCAN+rVV10's medians, with zero-point energy, were compared with measurements by marks that were set beforehand. For He, Ne, H₂, O₂, Ar and N₂ in plain, melt-quenched amorphous SiO₂ they're 0.07 eV from silica glass's heats of solution on average, and five bind too strongly. That passes the mark of 0.1 eV, but is 64% of their mean size, so it shows little more than that they're small. SiO₂ of ordinary density that was built by bond switching does the same.", "known_errors": "These are in r²SCAN+rVV10, with percentages of the values' mean size. A case's cells scatter by 0.12 eV (33%) on average, as a standard deviation, so a median of five is itself rough. In cells of 22 films, nearly all of light elements, eight k-points, relaxing at the final settings, or single points in a second code (our DFT code) each moved the value by at most 0.006 eV (under 2%) on average, as did eight copies of the cell with one molecule, in the learned potential. A harder search from another seed found a site more than 0.05 eV lower in 1 of 30 cells, by 0.38 eV (57% of that one).", "film_alone": {"atoms_in_a_cell": {"O": 70, "Si": 20, "Y": 20}, "density_g_per_cm3": 4.0, "median_gap_at_Γ_eV": {"r²SCAN+rVV10": 4.72, "rev-vdW-DF2": 4.17, "PBE0-D3(BJ)": 6.71, "r²SCAN": 4.83}}, "definitions": "A cell's energy of solution is that of moving one molecule or atom from the vacuum to the lowest site found in that cell, and is negative where it binds. The gas has to stay whole, with no new covalent bond, though it may bind to a metal's ion, and H₂O, NH₃, HF and H₂ to any cation. The potential relaxed it from dozens of starts in each cell, and r²SCAN+rVV10 from the lowest few of those. A real film also has rare sites that cells so small lack, which could hold the first of a gas more tightly. The gas's vibrations are harmonic, with the film held. One whose force constant is negative or under 0.05 eV/Å² is listed as soft, and is raised to that wherever it's used. The film's strain energy is that of its atoms as they stand, with the gas taken away, minus the relaxed film's. Two of the film's atoms count as bonded up to 0.33 Å beyond their covalent radii's sum, but not a metal to a metal, Si or Ge, nor two cations that only share an edge. A bond is listed as broken or made only if their distance also changes by more than 0.5 Å.", "cells_with_a_value": 5, "free_gas_in_r²SCAN+rVV10": {"bonds_Å": [1.111], "wavenumbers_per_cm": [2500]}, "median_energy_of_solution_eV": {"r²SCAN+rVV10": 0.27, "rev-vdW-DF2": 0.38, "PBE0-D3(BJ)": 0.39, "r²SCAN": 0.61}, "methods_with_dispersion_agree": {"on_the_sign": true, "spread_eV": 0.12, "as_a_percent_of_r²SCAN+rVV10's": 44}, "r²SCAN+rVV10's_median_with_the_gas's_zero-point_energy_eV": 0.34, "by_cell": {"cell 1": {"energy_above_the_free_gas_eV": {"r²SCAN+rVV10": 0.21, "rev-vdW-DF2": 0.35, "PBE0-D3(BJ)": 0.28, "r²SCAN": 0.55}, "r²SCAN+rVV10": {"zero-point_energy_above_the_free_gas's_eV": 0.05, "gas's_wavenumbers_per_cm": [110, 160, 180, 220, 250, 2450], "gas's_bonds_Å": [1.114], "nearest_contacts_Å": "N···O 2.52, N···O 2.65, N···O 2.73, N···O 2.87, N···O 2.91, N···O 2.92", "gas's_Bader_charge": -0.07, "from_its_centre_to_the_untouched_film's_nearest_atom_Å": 2.6, "film's_largest_move_Å": "O 0.19", "film's_strain_energy_eV": 0.13, "film's_bonds_changed": "none", "gas's_atoms_from_its_centre_Å": "N 0.17 0.44 0.29; N -0.17 -0.44 -0.29", "film's_atoms_within_4_Å_of_that_centre": "O -1.65 2.17 0.07; O 0.99 -2.24 1.39; O 1.46 -0.54 -2.38; O -1.38 -1.32 2.22; Si 0.20 -1.40 2.57; O 0.77 2.18 -2.10; O -1.64 0.57 -2.62; O 0.81 0.02 3.06; O -3.03 -0.97 -0.78; O 2.71 1.77 0.79; Y 2.85 0.95 -1.66; Si -2.49 -0.73 -2.27; Y 2.04 -2.43 -1.56; O -1.95 1.64 2.65; O 0.65 3.41 1.21; O -1.45 -1.92 -2.82; Y -1.67 2.70 -1.98; O 3.67 -0.71 -0.50; Si -2.31 2.63 1.42; Y 0.26 0.57 -3.80; Y -2.79 -2.52 0.93; Y 0.12 2.21 3.28; O -1.58 -3.59 -0.60"}}, "cell 2": {"energy_above_the_free_gas_eV": {"r²SCAN+rVV10": 0.48, "rev-vdW-DF2": 0.61, "PBE0-D3(BJ)": 0.55, "r²SCAN": 0.82}, "r²SCAN+rVV10": {"zero-point_energy_above_the_free_gas's_eV": 0.07, "gas's_wavenumbers_per_cm": [110, 240, 250, 280, 320, 2470], "gas's_bonds_Å": [1.112], "nearest_contacts_Å": "N···O 2.45, N···Y 2.59, N···O 2.61, N···O 2.61, N···O 2.63, N···O 2.72", "gas's_Bader_charge": -0.08, "from_its_centre_to_the_untouched_film's_nearest_atom_Å": 2.34, "film's_largest_move_Å": "O 0.31", "film's_strain_energy_eV": 0.27, "film's_bonds_changed": "none", "gas's_atoms_from_its_centre_Å": "N -0.51 -0.08 0.22; N 0.51 0.08 -0.22", "film's_atoms_within_4_Å_of_that_centre": "O 1.46 -2.17 -0.39; O -0.48 2.14 -1.48; O 0.13 -0.69 2.69; O -0.97 -2.16 -1.54; O 0.66 0.07 -2.83; Si -0.27 2.97 -0.06; O -1.21 2.50 1.13; O 1.22 2.69 0.57; Y -1.72 0.63 2.39; O 2.66 -0.47 1.34; Si 1.71 -0.33 2.67; Si 0.30 -3.05 -1.07; Si -0.13 1.54 -2.94; Y 3.39 -0.51 -0.93; O -3.38 1.27 1.01; O -3.64 -1.11 -0.05; O 3.29 1.63 -1.06"}}, "cell 3": {"energy_above_the_free_gas_eV": {"r²SCAN+rVV10": 0.49, "rev-vdW-DF2": 0.65, "PBE0-D3(BJ)": 0.64, "r²SCAN": 0.83}, "r²SCAN+rVV10": {"zero-point_energy_above_the_free_gas's_eV": 0.07, "gas's_wavenumbers_per_cm": [160, 220, 230, 260, 300, 2460], "gas's_bonds_Å": [1.113], "nearest_contacts_Å": "N···O 2.54, N···O 2.55, N···O 2.55, N···Y 2.59, N···Y 2.69, N···O 2.71", "gas's_Bader_charge": -0.08, "from_its_centre_to_the_untouched_film's_nearest_atom_Å": 2.39, "film's_largest_move_Å": "O 0.20", "film's_strain_energy_eV": 0.22, "film's_bonds_changed": "none", "gas's_atoms_from_its_centre_Å": "N 0.15 -0.17 0.51; N -0.15 0.17 -0.51", "film's_atoms_within_4_Å_of_that_centre": "O -1.38 1.67 1.37; O -1.86 -1.68 0.89; O 1.31 1.95 1.34; O -0.08 -2.68 -0.63; O 2.25 -0.66 -1.46; Y 1.99 1.76 -0.94; Si -1.64 -2.28 -0.60; Si -0.04 2.14 2.21; O -2.37 -1.22 -1.57; Y -1.36 0.52 -2.77; O 2.14 -1.61 1.81; O 0.61 1.69 -2.77; O -0.13 -1.41 -3.24; O -1.02 -1.16 3.25; Si -1.93 -2.13 2.42; O -3.03 1.50 -1.75; Y 1.33 -2.76 -2.27; O -0.02 1.30 3.60; Y 1.29 -0.63 3.55; O 3.76 0.67 0.62; O 0.91 3.73 -0.50; Si -2.92 1.81 1.83; Y 1.10 -3.47 1.52; O -3.71 0.42 1.34"}}, "cell 4": {"energy_above_the_free_gas_eV": {"r²SCAN+rVV10": 0.27, "rev-vdW-DF2": 0.38, "PBE0-D3(BJ)": 0.39, "r²SCAN": 0.61}, "r²SCAN+rVV10": {"zero-point_energy_above_the_free_gas's_eV": 0.07, "gas's_wavenumbers_per_cm": [150, 180, 220, 250, 310, 2450], "gas's_bonds_Å": [1.114], "nearest_contacts_Å": "N···O 2.57, N···O 2.62, N···O 2.64, N···Y 2.66, N···O 2.71, N···O 2.77", "gas's_Bader_charge": -0.11, "from_its_centre_to_the_untouched_film's_nearest_atom_Å": 2.23, "film's_largest_move_Å": "O 0.55", "film's_strain_energy_eV": 0.23, "film's_bonds_changed": {"made": {"Y–O": 1}}, "gas's_atoms_from_its_centre_Å": "N 0.34 0.44 0.02; N -0.34 -0.44 -0.02", "film's_atoms_within_4_Å_of_that_centre": "O 1.03 -2.36 -1.04; O -0.31 1.94 -2.04; O 2.38 -1.21 1.01; O -1.33 2.39 0.89; O -2.81 0.03 0.80; O -1.61 -0.29 -2.54; O -1.24 -1.38 2.43; Y 1.49 2.60 -1.02; Si 2.44 -2.04 -0.37; Si -2.75 1.67 0.65; Si -0.59 0.83 -3.20; Y 0.79 -2.16 2.51; O 1.74 2.63 1.43; O 1.43 -0.07 3.17; Y -0.23 -2.13 -2.75; O 3.24 1.24 -0.36; O 0.75 -0.16 -3.41; Si -2.65 -0.70 2.34; Y 3.10 0.76 1.87; O -3.11 1.91 -0.93; Y -3.53 -0.58 -1.54; O 3.42 -1.21 -1.47"}}, "cell 5": {"energy_above_the_free_gas_eV": {"r²SCAN+rVV10": 0.25, "rev-vdW-DF2": 0.37, "PBE0-D3(BJ)": 0.32, "r²SCAN": 0.57}, "r²SCAN+rVV10": {"zero-point_energy_above_the_free_gas's_eV": 0.06, "gas's_wavenumbers_per_cm": [150, 180, 220, 240, 270, 2470], "gas's_bonds_Å": [1.112], "nearest_contacts_Å": "N···O 2.54, N···O 2.54, N···Y 2.56, N···O 2.67, N···O 2.79, N···O 2.86", "gas's_Bader_charge": -0.06, "from_its_centre_to_the_untouched_film's_nearest_atom_Å": 2.47, "film's_largest_move_Å": "O 0.33", "film's_strain_energy_eV": 0.22, "film's_bonds_changed": "none", "gas's_atoms_from_its_centre_Å": "N -0.43 -0.18 0.30; N 0.43 0.18 -0.30", "film's_atoms_within_4_Å_of_that_centre": "O -1.59 2.15 -0.29; O 2.45 -0.69 0.97; O -2.11 -1.14 -1.34; O -0.11 2.24 1.80; O 0.17 -2.57 -1.37; Si -0.40 3.03 0.39; Y 2.53 1.52 -0.92; Si -1.07 -1.85 -2.27; O 0.82 3.01 -0.71; Y 1.58 0.85 2.68; O -1.59 -1.98 2.10; O -0.35 -0.78 -3.28; O 2.06 0.32 -2.86; O 2.69 2.11 1.18; Y -3.02 -2.07 0.32; Si -0.02 -3.85 -0.25; Si -3.07 2.18 -0.88; O 0.85 -3.66 1.11"}}}, "run_times": ["r²SCAN+rVV10 relaxation and vibrations of the free gas, in VASP (2 atoms): 443 s on 16 vCPUs (Intel Xeon).", "single points in r²SCAN+rVV10, then rev-vdW-DF2, then r²SCAN, then PBE0-D3(BJ), in VASP, 16 runs (2 to 112 atoms): 156 to 3,155 s each on 16 vCPUs (AMD EPYC, Intel Xeon).", "r²SCAN+rVV10 relaxation of the film alone, in VASP, 11 runs (110 atoms): 250 to 1,769 s each on 16 vCPUs (AMD EPYC, Intel Xeon).", "the search for sites and paths with the learned potential PET-MAD-S 1.6, 5 runs (112 atoms): 5,685 to 10,535 s each on 16 vCPUs (AMD EPYC, Intel Xeon).", "r²SCAN+rVV10 relaxation of the gas at a site, in VASP, 11 runs (112 atoms): 256 to 723 s each on 16 vCPUs (AMD EPYC, Intel Xeon).", "r²SCAN+rVV10 search for the saddle at a top, in VASP, 37 runs (112 atoms): 478 to 4,670 s each on 16 vCPUs (AMD EPYC, Intel Xeon).", "r²SCAN+rVV10 relaxations from both sides of the highest top, in VASP, 5 runs (112 atoms): 2,000 to 5,510 s each on 16 vCPUs (AMD EPYC, Intel Xeon).", "single points in r²SCAN+rVV10, in VASP, 10 runs (110 atoms): 285 to 457 s each on 16 vCPUs (AMD EPYC, Intel Xeon).", "r²SCAN+rVV10 vibrations of the gas in the held film, in VASP, 10 runs (112 atoms): 979 to 1,744 s each on 16 vCPUs (AMD EPYC, Intel Xeon)."]}